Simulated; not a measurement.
{"formula": "Ba3CeRe2N8", "space_group": "P-3m1", "property": "Bader charges", "method": {"name": "r²SCAN, with Bader's analysis of the density", "program": "our DFT code", "known_error": "In our tests on over 100 crystals, our DFT code's and VASP's mean charges of an element differed by 0.01 e in the median, and by about 0.3 e at most, in perchlorates, where our DFT code's match a calculation with all the electrons."}, "notes": ["Sites are numbered by element in the order of the structure's list, and are given only where an element's atoms differ by 0.05 e or more.", "A Bader charge is not an oxidation state: in a salt it's usually smaller, and in an alloy it also counts how the atoms share the space.", "Our own script averages the atoms' charges, and gives any maximum of the density on a bond between two like atoms of a non-metal or metalloid to those atoms.", "The values leave out spin–orbit coupling.", "The remaining notes are on the crystal's structure and ground state.", "The gap in r²SCAN is typically 20 to 30% too narrow, by our tests.", "With spin–orbit coupling a gap in r²SCAN is usually too narrow, so it needn't be nearer the real one than the gap without."], "structure": {"cell": {"a": 6.118, "c": 7.782}, "sites": [["Ba", "1a", 0, 0, 0], ["Ba", "2d", "1/3", "2/3", 0.3297], ["Ce", "1b", 0, 0, 0.5], ["Re", "2d", "1/3", "2/3", 0.7736], ["N", "2d", "1/3", "2/3", 0.9986], ["N", "6i", 0.172, 0.828, 0.6889]], "relaxed_in": "r²SCAN", "starting_structure": "a calculated one from the Alexandria database"}, "values": {"mean_charges_e": {"Ba": 1.52, "Ce": 2.15, "Re": 2.23, "N": -1.4}, "charges_of_unlike_sites_e": {"Ba1": 1.59, "Ba2": 1.49, "N1": -1.26, "N2": -1.44}, "mean_basin_volumes_Å3": {"Ba": 25.0, "Ce": 16.1, "Re": 12.7, "N": 16.9}}, "ground_state": {"method": "r²SCAN", "program": "our DFT code", "energy_above_hull_meV_per_atom": 0, "magnetic_order": "none"}, "run_times": {"this_property": ["Our DFT code, r²SCAN single point with Bader charges (14 atoms, 144 k-points): 27 s on 4 vCPUs (Intel Xeon)."]}}